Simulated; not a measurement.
{"formula": "BaSrTi2O6", "space_group": "I4mm", "property": "Pockels effect", "method": {"name": "r²SCAN perturbation theory for χ⁽²⁾, the Raman tensors, the Born charges and the vibrations at Γ, in a clamped cell at 0 K and at low optical frequency", "program": "The DFT code, with our own scripts for combining those by Veithen, Gonze and Ghosez's formula", "known_error": "In our tests of χ⁽²⁾, from which the electrons' part follows, on 17 crystals with gaps over 1.5 eV in r²SCAN, a main entry was typically 15% from the one measured with infrared light and at worst 3 times it, in NaNO₂, and small entries were far rougher."}, "notes": ["The electrons' response keeps r²SCAN's own gap, which is about 2.3 eV on its k-mesh, though a mesh can miss the band edges. The electrons' part of r doesn't rest on the vibrations, and is given for its own best directions.", "The remaining notes are on the crystal's structure and ground state.", "The gap in r²SCAN is typically 20 to 30% too narrow, by our tests."], "structure": {"cell": {"a": 5.574, "c": 8.021}, "sites": [["Ba", "2a", 0, 0, 0], ["Sr", "2a", 0, 0, 0.4944], ["Ti", "4b", 0, 0.5, 0.2428], ["O", "4b", 0, 0.5, 0.0125], ["O", "8c", 0.2489, 0.2489, 0.2593]], "relaxed_in": "r²SCAN", "starting_structure": "an ordered model of a disordered alloy, made by putting other elements into a structure from the Materials Project or the Crystallography Open Database and relaxing it with the learned potential PET-OMat"}, "values": {"largest_r_pm_per_V": null, "largest_n3r_pm_per_V": null, "largest_n3r_over_the_permittivity_along_the_field_pm_per_V": null, "largest_electrons_part_pm_per_V": 1.95, "refractive_indices_for_light_polarised": {"across c": 2.378, "along c": 2.276}}, "measured": ["Measured on Ba0.5Sr0.5TiO3 (alloy, Pm-3m): refractive index 2.45 (film, at 470 nm, 298 K).", "Measured on Ba0.5Sr0.5TiO3 (alloy, Pm-3m): refractive index 2.37 (film, at 600 nm, 298 K).", "Measured on Ba0.5Sr0.5TiO3 (alloy, Pm-3m): refractive index 1.97 (film, at 800 nm).", "Measured on Ba0.5Sr0.5TiO3 (alloy, perovskite, Pm-3m): refractive index 2.19 (film, at 850 nm, average over 800-900 nm, Swanepoel envelope)."], "ground_state": {"method": "r²SCAN", "program": "dft", "energy_above_hull_meV_per_atom": 10, "magnetic_order": "none"}, "notes_on_the_results": {"notes": ["No r is given. A vibration at Γ is imaginary, at 93i cm⁻¹, so in r²SCAN the crystal would distort, unless zero-point motion or heat holds it. The ions' response is given only at a minimum. That vibration's kinetic energy is 59% O and 38% Ti. Moving the atoms along the vibration at 93i cm⁻¹ would lower the space group to Cm, or further, depending on how its components are combined."]}, "run_times": {"this_property": ["r²SCAN DFPT Raman tensors and χ⁽²⁾ with their ground state (10 atoms, 4×4×4 k-mesh, 5×5×5 k-mesh for the density and further k-points of its own for the field's response): 39 s on 16 vCPUs (AMD EPYC).", "r²SCAN DFPT Γ-point phonons, permittivity and Born charges with their ground state (10 atoms, 5×5×5 k-mesh, 5×5×5 k-mesh for the density and further k-points of its own for the field's response): 17 s on 16 vCPUs (AMD EPYC).", "Together these used 15 vCPU-minutes."]}}